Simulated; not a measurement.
{"series": "Ga on Cd's site in different crystals", "what_changes": "the host, in order of its band gap", "about": "These values are gathered from the members' own records, and the series may have further members that aren't given here. A pair of members is compared in the methods that have both. The methods disagree on it if two put it in opposite orders, each by more than any stated margin, and it's otherwise too close to tell if one is within that margin. Signs are counted likewise. A percentage is null where the mean size is within the margin. Agreement between methods doesn't show that they're right.", "quantities": [{"quantity": "the donor level, at which it stops being positive, in eV below the conduction-band bottom", "methods_and_checks": ["Each member is one guest atom in a supercell at one k-point, corrected for the cell's size, and usually by a larger cell in r²SCAN, which in narrow gaps has four. With VASP its structures were searched for in PBEsol and relaxed in r²SCAN, with rVV10 where that is named. The hybrids HSE06 and DD-RSH-CAM, in our DFT code, start mainly from those and from each other's, and r²SCAN's levels are set against HSE06's band edges, so the three aren't independent. Spin–orbit coupling is left out. Where an element has several sites, members may be on different ones. A value that isn't settled is left out, and the members' own records have further doubts. On 104 measured levels r²SCAN was 14% of the gap off on average, which passed our mark. It missed on 3d metals on a site and in Ge. On 105 measured levels HSE06 was 13% of the gap off on average, which passed our mark. It missed on 3d metals on a site, on interstitials and in Ge. On 98 measured levels DD-RSH-CAM was 16% of the gap off on average, which passed our mark. It missed on 3d metals on a site, on interstitials, in Ge, on single acceptors, on interstitial hydrogen and on 3d metals. The tests of the method as it's run here weren't blind: the calculation, and our rules for which values count, were refined after results on those cases had been seen, though nothing was fitted to them. In earlier blind tests against measurement, all three passed our mark on hydrogen and missed it on single donors, and r²SCAN passed it on 3d metals and missed it on single acceptors. A level in the gap is never negative, so the tally of signs says nothing here."], "members": [{"member": "CdSe (P6_3mc)", "note": "A hydrogen-like model gives it in each method.", "r²SCAN+rVV10": 0.02, "HSE06": 0.02, "DD-RSH-CAM": 0.02}, {"member": "CdTe (F-43m)", "note": "It is (+1/−1) in DD-RSH-CAM. A hydrogen-like model gives it in HSE06. It isn't settled in r²SCAN+rVV10.", "HSE06": 0.01, "DD-RSH-CAM": 0.02}, {"member": "CdS (F-43m)", "note": "A hydrogen-like model gives it in each method.", "r²SCAN": 0.03, "HSE06": 0.03, "DD-RSH-CAM": 0.03}, {"member": "CdS (P6_3mc)", "note": "A hydrogen-like model gives it in each method.", "r²SCAN+rVV10": 0.03, "HSE06": 0.03, "DD-RSH-CAM": 0.03}, {"member": "Mg3CdTe4 (P-43m)", "note": "It isn't settled in r²SCAN+rVV10.", "HSE06": 0.67, "DD-RSH-CAM": 0.86}], "agreement": {"margin": 0.05, "all methods": {"on_each_member's_sign": {"agree": 1, "disagree": 0, "too_close_to_tell": 4}, "on_each_pair's_order": {"agree": 4, "disagree": 0, "too_close_to_tell": 6}}, "DD-RSH-CAM against HSE06": {"on_each_member's_sign": {"agree": 1, "disagree": 0, "too_close_to_tell": 4}, "on_each_pair's_order": {"agree": 4, "disagree": 0, "too_close_to_tell": 6}, "mean_difference": 0.04, "mean_absolute_difference_as_percent_of_the_mean_size": 26.3, "mean_absolute_difference_in_changes_between_members_as_percent_of_their_mean_size": 29.3}, "r²SCAN+rVV10 against HSE06": {"on_each_member's_sign": {"agree": 0, "disagree": 0, "too_close_to_tell": 2}, "on_each_pair's_order": {"agree": 0, "disagree": 0, "too_close_to_tell": 1}, "mean_difference": 0.0, "mean_absolute_difference_as_percent_of_the_mean_size": null, "mean_absolute_difference_in_changes_between_members_as_percent_of_their_mean_size": null}}}, {"quantity": "the acceptor level, at which it turns negative, in eV above the valence-band top", "methods_and_checks": ["Each member is one guest atom in a supercell at one k-point, corrected for the cell's size, and usually by a larger cell in r²SCAN, which in narrow gaps has four. With VASP its structures were searched for in PBEsol and relaxed in r²SCAN, with rVV10 where that is named. The hybrids HSE06 and DD-RSH-CAM, in our DFT code, start mainly from those and from each other's, and r²SCAN's levels are set against HSE06's band edges, so the three aren't independent. Spin–orbit coupling is left out. Where an element has several sites, members may be on different ones. A value that isn't settled is left out, and the members' own records have further doubts. On 104 measured levels r²SCAN was 14% of the gap off on average, which passed our mark. It missed on 3d metals on a site and in Ge. On 105 measured levels HSE06 was 13% of the gap off on average, which passed our mark. It missed on 3d metals on a site, on interstitials and in Ge. On 98 measured levels DD-RSH-CAM was 16% of the gap off on average, which passed our mark. It missed on 3d metals on a site, on interstitials, in Ge, on single acceptors, on interstitial hydrogen and on 3d metals. The tests of the method as it's run here weren't blind: the calculation, and our rules for which values count, were refined after results on those cases had been seen, though nothing was fitted to them. In earlier blind tests against measurement, all three passed our mark on hydrogen and missed it on single donors, and r²SCAN passed it on 3d metals and missed it on single acceptors. A level in the gap is never negative, so the tally of signs says nothing here."], "members": [{"member": "CdSe (P6_3mc)", "note": "None was found in each method."}, {"member": "CdTe (F-43m)", "note": "It is (+1/−1) in DD-RSH-CAM. None is counted, though there may be one, in r²SCAN+rVV10 and HSE06.", "DD-RSH-CAM": 1.95}, {"member": "CdS (F-43m)", "note": "None is counted, though there may be one, in each method."}, {"member": "CdS (P6_3mc)", "note": "None was found in each method."}, {"member": "Mg3CdTe4 (P-43m)", "note": "It isn't settled in r²SCAN+rVV10.", "HSE06": 2.14, "DD-RSH-CAM": 2.52}]}, {"quantity": "formation energy from the elements at 0 K, with the Fermi level in mid-gap, in eV", "methods_and_checks": ["The guest comes from its element at 0 K, and any atom that it replaces returns to its own, so no compound limits their chemical potentials. The Fermi level is in the middle of HSE06's gap, and each method has its own lowest charge there. The elements have r²SCAN's structures and magnetic orders in each method, but for weak moments and moves worth under 0.05 eV, and any change that r²SCAN found in a larger supercell is added in each. Unless it's noted otherwise, the r²SCAN and rev-vdW-DF2 values are VASP's, shifted by our DFT code's difference from it on single points in r²SCAN. The HSE06 value comes from the same code and supercells as its levels, with no dispersion forces. The rev-vdW-DF2 value comes from single points in VASP on r²SCAN's structures and spins, at each charge within 0.5 eV of the lowest in r²SCAN. HSE06's and rev-vdW-DF2's formation energies haven't been checked against measurements."], "members": [{"member": "CdSe (P6_3mc)", "r²SCAN+rVV10": -0.19, "HSE06": -0.3, "rev-vdW-DF2": -0.34}, {"member": "CdTe (F-43m)", "r²SCAN+rVV10": 0.38, "HSE06": 0.33, "rev-vdW-DF2": 0.22}, {"member": "CdS (F-43m)", "r²SCAN": -0.46, "HSE06": -0.56, "rev-vdW-DF2": -0.52}, {"member": "CdS (P6_3mc)", "r²SCAN+rVV10": -0.44, "HSE06": -0.55, "rev-vdW-DF2": -0.52}, {"member": "Mg3CdTe4 (P-43m)", "HSE06": 0.58}], "agreement": {"margin": 0.1, "all methods": {"on_each_member's_sign": {"agree": 4, "disagree": 0}, "on_each_pair's_order": {"agree": 5, "disagree": 0, "too_close_to_tell": 1}}, "rev-vdW-DF2 against HSE06": {"on_each_member's_sign": {"agree": 4, "disagree": 0}, "on_each_pair's_order": {"agree": 5, "disagree": 0, "too_close_to_tell": 1}, "mean_difference": -0.02, "mean_absolute_difference_as_percent_of_the_mean_size": 12.6, "mean_absolute_difference_in_changes_between_members_as_percent_of_their_mean_size": 17.8}, "r²SCAN+rVV10 against HSE06": {"on_each_member's_sign": {"agree": 3, "disagree": 0}, "on_each_pair's_order": {"agree": 3, "disagree": 0}, "mean_difference": 0.09, "mean_absolute_difference_as_percent_of_the_mean_size": 22.9, "mean_absolute_difference_in_changes_between_members_as_percent_of_their_mean_size": 6.8}}}]}